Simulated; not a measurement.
{"formula": "C10H9Cl2NO3", "space_group": "P-1", "property": "band gap", "method": {"name": "HSE06, without phonons or spin–orbit coupling, but for the values that name the coupling", "program": "dft", "known_error": ""}, "notes": ["Coordinates of k are in the reciprocal axes of the conventional cell."], "caution": "The crystal's structure or ground state is in some doubt; see the notes after the results.", "values": {"band_gap_eV": 3.1, "gap_type": "indirect, but nearly direct", "valence_top_at": "zone-boundary point k = (0.5, 0.5, 0.5)", "conduction_bottom_at": "zone-boundary point k = (0.5, 0.5, 0)", "least_direct_gap_eV": 3.11, "least_direct_gap_at": "zone-boundary point k = (0.5, 0.5, 0.5)", "band_gap_with_spin_orbit_eV": 3.1}, "structure": {"cell": {"a": 7.078, "b": 7.722, "c": 10.607, "alpha": 83.82, "beta": 87.36, "gamma": 65.72}, "sites": [["C", "2i", 0.0609, 0.2374, 0.1256], ["C", "2i", 0.1003, 0.2532, 0.2593], ["C", "2i", 0.1056, 0.649, 0.9421], ["C", "2i", 0.2119, 0.1817, 0.5144], ["C", "2i", 0.2251, 0.0349, 0.4435], ["C", "2i", 0.2627, 0.1451, 0.6419], ["C", "2i", 0.2872, 0.8511, 0.5081], ["C", "2i", 0.3274, 0.9619, 0.7057], ["C", "2i", 0.3372, 0.816, 0.6366], ["C", "2i", 0.3819, 0.9262, 0.8437], ["H", "2i", 0.0397, 0.6551, 0.6928], ["H", "2i", 0.1789, 0.1217, 0.0798], ["H", "2i", 0.1661, 0.3253, 0.4698], ["H", "2i", 0.2192, 0.3091, 0.2646], ["H", "2i", 0.2554, 0.2624, 0.6925], ["H", "2i", 0.2418, 0.9607, 0.9019], ["H", "2i", 0.458, 0.016, 0.8678], ["H", "2i", 0.3901, 0.6703, 0.6796], ["H", "2i", 0.517, 0.223, 0.1295], ["O", "2i", 0.1769, 0.0613, 0.3199], ["O", "2i", 0.2743, 0.5595, 0.5085], ["O", "2i", 0.34, 0.6891, 0.3302], ["N", "2i", 0.3013, 0.6906, 0.4441], ["Cl", "2i", 0.1379, 0.6819, 0.0963], ["Cl", "2i", 0.3093, 0.4594, 0.8848]], "relaxed_in": "r²SCAN+rVV10", "starting_structure": "a measured one from the Crystallography Open Database"}, "ground_state": {"method": "r²SCAN+rVV10", "program": "dft", "energy_above_hull_meV_per_atom": 439, "band_gap_eV": 2.29, "magnetic_order": "none"}, "notes_on_the_results": {"notes": ["At their nearest, the two edges' k-points lie 0.30 Å⁻¹ apart.", "Spin–orbit coupling doesn't change the gap in r²SCAN on this structure, and so is taken not to change HSE06's.", "The remaining notes are on the crystal's structure and ground state.", "Its volume ends 9% smaller and its cell's a ends 6% shorter than in the measured structure from which it began. The calculation leaves out thermal and zero-point expansion."]}, "run_times": {"this_property": ["HSE06 single point with band energies (50 atoms, 18 k-points, bands at 6 k-points): 36 s on 32 vCPUs (Intel Xeon).", "r²SCAN single point, 2 runs (50 atoms): 9 s (18 k-points) and 25 s (80 k-points) on 16 vCPUs (Intel Xeon).", "r²SCAN single point with band energies, 2 runs (50 atoms, 18 k-points): 21 s (bands at 68 k-points) and 23 s (bands at 88 k-points) on 16 vCPUs (Intel Xeon).", "r²SCAN+SOC single point with band energies (50 atoms, 18 k-points, with a search for the band edges over many further k-points): 27 s on 16 vCPUs (Intel Xeon).", "Together these used 47 vCPU-minutes.", "Of these, the runs added for a study of the band edges with spin–orbit coupling (methods run: r²SCAN, r²SCAN+SOC) used 28 vCPU-minutes.", "A calculation may also rest on runs that weren't added for it."]}}